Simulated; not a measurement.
{"formula": "La2Pd6Ga", "space_group": "P-3m1", "property": "Bader charges", "method": {"name": "r²SCAN, with Bader's analysis of the density", "program": "our DFT code", "known_error": "In our tests on over 100 crystals, our DFT code's and VASP's mean charges of an element differed by 0.01 e in the median, and by about 0.3 e at most, in perchlorates, where our DFT code's match a calculation with all the electrons."}, "notes": ["A Bader charge is not an oxidation state: in a salt it's usually smaller, and in an alloy it also counts how the atoms share the space.", "Our own script averages the atoms' charges, and gives any maximum of the density on a bond between two like atoms of a non-metal or metalloid to those atoms.", "Electrons between the atoms, as in an electride, count as an atom's unless the density has a maximum there."], "structure": {"cell": {"a": 5.772, "c": 5.937}, "sites": [["La", "2d", "1/3", "2/3", 0.1975], ["Pd", "6i", 0.1709, 0.8291, 0.6907], ["Ga", "1a", 0, 0, 0]], "relaxed_in": "r²SCAN", "starting_structure": "a calculated one from the Open Quantum Materials Database"}, "values": {"mean_charges_e": {"La": 1.57, "Pd": -0.59, "Ga": 0.42}, "mean_basin_volumes_Å3": {"La": 20.2, "Pd": 19.6, "Ga": 13.6}}, "ground_state": {"method": "r²SCAN", "program": "our DFT code", "energy_above_hull_meV_per_atom": 13, "magnetic_order": "none"}, "notes_on_the_results": {"notes": ["The remaining notes are on the crystal's structure and ground state.", "The crystal lies 13 meV per atom above another structure of this formula, one built by analogy with a form of La₂Pd₆Be, in space group R-3m."]}, "run_times": {"this_property": ["Our DFT code, r²SCAN single point with Bader charges (9 atoms, 675 k-points): 29 s on 4 vCPUs (AMD EPYC)."]}}